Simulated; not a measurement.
{"formula": "Co3RuIr4", "space_group": "P4/mmm", "property": "magnetic ground state among collinear orders", "method": {"name": "r²SCAN", "program": "dft", "known_error": "On metals of V to Ni other than oxides and halides in our tests, it told rightly whether a magnet has a net moment or is an antiferromagnet in 82 of 96, made strong magnets' net moments 14% too large on average, and gave moments to 13 of 22 that have no magnetic order. Its competing phases and elements may have used any of our builds. Put on one zero, their energies agreed within 0.13 meV per atom in nine of ten, but about one magnetic run in fifty ended in another state."}, "notes": ["The moments are spins alone, and a site's is that within a sphere whose radius is about 0.4 of its atom's shortest bond.", "A label such as Co1 counts that element's sites, in the structure's order.", "The values with spin–orbit coupling rest on a further run, with no atom moved and the spins started along c. All the others leave it out.", "Moments that are too large can reverse the polarisation's sign, as they do in iron.", "r²SCAN puts the magnetic metals Cr, Fe and Co too low in energy beside many of their compounds, so one that has been made can seem unstable, most of all where that element is among its competing phases.", "In our tests r²SCAN made most magnetic metals' net moments too large, a few by over half. A weak moment can be several times too large, and even a large one may not be real."], "caution": "Some of these results are doubtful; see the notes after them.", "values": {"magnetic_order": "ferrimagnetic", "kind_of_order_is_decided_in_this_method": true, "net_moment_μB_per_formula_unit": 2.26, "magnetisation_T": 0.25, "site_moments_μB": {"Co1": -1.97, "Co2": 1.98, "Ru": -0.21, "Ir1": 0.08, "Ir2": 0.21}, "spin_polarisation_at_fermi_level_percent": -13, "with_spin_orbit": {"sizes_of_spin_moments_μB": {"Co": 1.94, "Ru": 0.21, "Ir": {"from": 0.08, "to": 0.21}}, "net_spin_moment_μB_per_formula_unit": 2.24}, "without_it_on_the_same_k_points": {"sizes_of_spin_moments_μB": {"Co": 1.97, "Ru": 0.21, "Ir": {"from": 0.06, "to": 0.2}}, "net_spin_moment_μB_per_formula_unit": 2.18}, "list_of_orders": [{"order": "the ground state's order (spins opposed in none of the Co1–Co1 pairs at 2.69 Å, all of the Co1–Co2 pairs at 3.55 Å and none of the Co2–Co2 pairs at 7.36 Å)", "energy_meV_per_magnetic_atom": -41}, {"order": "spins opposed in none of the Co1–Co1 pairs at 2.69 Å, all of the Co1–Co2 pairs at 3.55 Å and all of the Co2–Co2 pairs at 7.36 Å", "energy_meV_per_magnetic_atom": -31}, {"order": "spins opposed in none of the Co1–Co1 pairs at 2.69 Å, half of the Co1–Co2 pairs at 3.55 Å and all of the Co2–Co2 pairs at 7.36 Å", "energy_meV_per_magnetic_atom": -8.4}, {"order": "parallel spins", "energy_meV_per_magnetic_atom": 0}, {"order": "spins opposed in all of the Co1–Co1 pairs at 2.69 Å, all of the Co1–Co2 pairs at 3.55 Å and none of the Co2–Co2 pairs at 7.36 Å", "energy_meV_per_magnetic_atom": 76}]}, "structure": {"cell": {"a": 2.68, "c": 14.422}, "sites": [["Co", "1a", 0, 0, 0], ["Co", "2g", 0, 0, 0.2431], ["Ru", "1b", 0, 0, 0.5], ["Ir", "2h", 0.5, 0.5, 0.1223], ["Ir", "2h", 0.5, 0.5, 0.3693]], "relaxed_in": "r²SCAN", "starting_structure": "a calculated one from the Alexandria database"}, "ground_state": {"method": "r²SCAN", "program": "dft", "energy_above_hull_meV_per_atom": 64}, "notes_on_the_results": {"notes": ["By their coarse meshes of k-points, the list's energies can be several meV off.", "The polarisation is averaged over about 0.1 eV, and is negative since it favours the minority spin.", "Spins are parallel out to 2.68 Å, and opposed in all of the Co1–Co2 pairs at 3.51 Å and in none of the Co1–Co1 pairs at 3.79 Å.", "This is the lowest state found from 15 collinear starts. The list's distances and energies, per Co, are from rougher runs with fewer k-points, on the structure relaxed from parallel spins. With the two compared states relaxed and with the full k-points, this state lies 45 meV per Co below parallel spins. The list leaves out further states, from −6.4 up."]}}